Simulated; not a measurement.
{"formula": "RbFeUS3", "space_group": "Cmcm", "property": "Bader charges", "method": {"name": "r²SCAN, with Bader's analysis of the density", "program": "our DFT code", "known_error": "In our tests on over 100 crystals, our DFT code's and VASP's mean charges of an element differed by 0.01 e in the median, and by about 0.3 e at most, in perchlorates, where our DFT code's match a calculation with all the electrons."}, "notes": ["A Bader charge is not an oxidation state: in a salt it's usually smaller, and in an alloy it also counts how the atoms share the space.", "Our own script averages the atoms' charges, and gives any maximum of the density on a bond between two like atoms of a non-metal or metalloid to those atoms.", "Electrons between the atoms, as in an electride, count as an atom's unless the density has a maximum there.", "The values leave out spin–orbit coupling.", "The remaining notes are on the crystal's structure and ground state.", "A partly filled 5f shell has several states in r²SCAN, and a calculation can end in one that is up to 0.1 eV per atom above the lowest, with another gap and another ranking of the magnetic orders.", "The ground state's moments on uranium are the spins alone, without the orbital moments that spin–orbit coupling brings. The real moments on uranium, and their order, may be quite different, or they may vanish.", "r²SCAN puts the filled 5f levels of uranium too high and the empty ones too low, which can close a gap, and then makes its magnetic order unreliable.", "Without a U, r²SCAN can turn an insulating sulfide or selenide with moments into a metal, as r²SCAN did GaV₄S₈ in our tests, though most such metals had no gap in HSE06 either.", "r²SCAN can give a metal moments that are too large, or that the real one lacks, and can choose the wrong order."], "caution": "The crystal's structure or ground state is in some doubt; see the notes after the results.", "structure": {"cell": {"a": 4, "b": 14.825, "c": 10.27}, "sites": [["Rb", "4c", 0, 0.2574, 0.25], ["Fe", "4c", 0, 0.5272, 0.25], ["U", "4a", 0, 0, 0], ["S", "4c", 0, 0.9378, 0.25], ["S", "8f", 0, 0.3826, 0.5667]], "relaxed_in": "r²SCAN", "starting_structure": "a calculated one from the Alexandria database"}, "values": {"mean_charges_e": {"Rb": 0.84, "Fe": 0.79, "U": 1.96, "S": -1.19}, "mean_basin_volumes_Å3": {"Rb": 27.9, "Fe": 13.0, "U": 19.6, "S": 30.6}}, "ground_state": {"method": "r²SCAN", "program": "our DFT code", "energy_above_hull_meV_per_atom": 0, "magnetic_order": "ferrimagnetic", "kind_of_order_is_decided_in_this_method": false}, "notes_on_the_results": {"notes": ["The remaining notes are on the crystal's structure and ground state.", "The magnetic order is undecided, since the lowest states are too close to rank with confidence."]}, "run_times": {"this_property": ["Our DFT code, r²SCAN single point with Bader charges (12 atoms, 288 k-points, spin-polarised): 1.7 min on 16 vCPUs (Intel Xeon)."]}}